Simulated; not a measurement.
{"formula": "AgBiSe2", "space_group": "R-3m", "property": "effective masses", "method": {"name": "r²SCAN without spin–orbit coupling or phonons, as the bare bands' conductivity masses, averaged over each edge's carriers at 300 K", "program": "The DFT code and BoltzTraP2 26.3.1", "known_error": "Without spin–orbit coupling, masses in compounds of Tl, Pb, Bi, Po or At can be far off, and in our tests on two lead chalcogenides were about four times the measured ones or more."}, "notes": ["A carrier's mass is the harmonic mean over directions.", "The distance to the next band is the least at one k-point, among the states within 0.1 eV of the edge.", "Spin–orbit coupling on its heavy atoms can change the masses markedly.", "Coordinates of k are in the reciprocal axes of the conventional cell.", "The remaining notes are on the crystal's structure and ground state.", "A measured crystal that otherwise matches it is reported with a distortion to a lower symmetry, which the calculated one lacks.", "r²SCAN puts Cu's and Ag's filled d levels too high, so such a compound's gap is typically 0.6 to 1.1 eV too narrow, and can close.", "With spin–orbit coupling a gap in r²SCAN is usually too narrow, so it needn't be nearer the real one than the gap without."], "caution": "The crystal's structure or ground state is in some doubt; see the notes after the results.", "values": {"electron_mass_mₑ": 0.19, "electron_masses_by_direction_mₑ": {"in the ab plane": 0.14, "along c": 0.58}, "electron_density_of_states_mass_mₑ": 0.22, "effective_density_of_conduction_states_at_300_K_per_cm3": 2.6e+18, "conduction_bottom_at": "zone-boundary point k = (0, 0, 1.5)", "distance_to_the_next_conduction_band_eV": 1.64, "hole_mass_mₑ": 0.28, "hole_masses_by_direction_mₑ": {"in the ab plane": 0.27, "along c": 0.3}, "hole_density_of_states_mass_mₑ": 1.5, "effective_density_of_valence_states_at_300_K_per_cm3": 4.6e+19, "valence_top_at": "near k = (0.21, 0.21, 0)", "distance_to_the_next_valence_band_eV": 0.49}, "structure": {"cell": {"a": 4.171, "c": 19.801}, "sites": [["Ag", "3a", 0, 0, 0], ["Bi", "3b", 0, 0, 0.5], ["Se", "6c", 0, 0, 0.2538]], "relaxed_in": "r²SCAN", "starting_structure": "a measured one from the Crystallography Open Database"}, "ground_state": {"method": "r²SCAN", "program": "dft", "energy_above_hull_meV_per_atom": 0, "magnetic_order": "none"}, "notes_on_the_results": {"notes": ["The remaining notes are on the crystal's structure and ground state.", "The crystal's relaxation began in space group P-3m1 with 12 atoms in the primitive cell, and ended within 0.03 Å of the higher symmetry of space group R-3m.", "Learned potentials relaxed some other structures of this formula and put them higher, and DFT didn't calculate them, so one may still be lower."]}, "run_times": {"this_property": ["r²SCAN single point with band energies, 6 runs (4 atoms, 256 k-points): from 9 s (bands at 58 k-points) to 12 s (bands at 283 k-points) on 4 vCPUs (AMD EPYC), summing to 62 s.", "BoltzTraP2, band interpolation and Boltzmann transport (4 atoms, 2 bands, 809 irreducible k-points): 39 s on 4 vCPUs (AMD EPYC).", "Together these used 6.7 vCPU-minutes."]}}